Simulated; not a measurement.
{"formula": "CaMg9Rh2", "space_group": "I4_1/amd", "property": "orbital make-up of the electronic states", "method": {"name": "r²SCAN, with Löwdin's projections of the states", "program": "our DFT code", "known_error": "In our tests on 61 crystals, our DFT code and VASP agreed within 0.05 eV on a centre and 1 point on a share nine times in ten, but another choice of orbitals often changes a share by 10 to 60% of itself, and typically moves a centre by 0.1 eV, or by 0.3 for an early metal's d and 0.7 for a metal's p."}, "notes": ["Our DFT code projects the states on free atoms' orbitals, made orthogonal by Löwdin's method, and our own script averages over energy, so counts and shares are approximate.", "A shell's centre is the mean energy of the middle 80% of its filled states, over all its element's atoms, and its marks are the means around their 10% and 90% points. Its count includes its share of the bonds, so a formally empty shell has one too.", "Energies are from the Fermi level, and states are counted down to −12 eV. A shell may have gaps between its marks, so its centre is a mean and needn't be a level. Weight in a distant band can pull a mark far out, and the centre too.", "Densities of states are of both spins, and are converged to about 5%, except beside narrow peaks and in dips. Those at the Fermi level are averaged over about 0.1 eV, so beside a steep edge they take in its tail.", "The empty d shell of Ca is projected on for the shares, and not for the counts.", "The d shell of Ca is wide enough to take in part of the neighbours' states, so its weight at the Fermi level can be too high."], "caution": "Some of these results are doubtful; see the notes after them.", "values": {"filled_shells": {"Rh 4d": {"electrons_per_atom": 9.0, "centre_eV": -2.08, "lower_mark_eV": -3.1, "upper_mark_eV": -1.1}}, "states_at_the_fermi_level_per_eV_per_atom": 0.42, "mean_states_per_eV_per_atom_in_ranges_from_the_fermi_level": {"−1.5 to 0 eV": 0.47, "−0.3 to 0 eV": 0.44, "0 to 0.3 eV": 0.51, "0 to 1.5 eV": 0.43}, "shares_at_the_fermi_level_percent": {"Rh 4d": 16, "Ca 3d": 12, "the rest": 72}, "states_at_the_fermi_level_per_eV_per_atom_of_its_element": {"Ca 3d": 0.6, "Rh 4d": 0.41}}, "structure": {"origin_choice": 2, "cell": {"a": 11.591, "c": 7.571}, "sites": [["Ca", "4a", 0, 0.75, 0.125], ["Mg", "4b", 0, 0.25, 0.375], ["Mg", "32i", 0.1227, 0.0528, 0.1958], ["Rh", "8d", 0, 0, 0.5]], "relaxed_in": "r²SCAN", "starting_structure": "a calculated one from the Alexandria database"}, "ground_state": {"method": "r²SCAN", "program": "our DFT code", "energy_above_hull_meV_per_atom": 55, "magnetic_order": "none"}, "notes_on_the_results": {"notes": ["Within 1.5 eV of the Fermi level the density of states, per eV and atom and averaged over about 0.1 eV, is highest (0.73) at the lower end of that range. Within 1.5 eV of the Fermi level it is lowest (0.27) at +1.05 eV.", "The rest of the states lies in shells that aren't named, such as most elements' outer s, or in no orbital, as between the atoms. At the Fermi level it is so large that the named shells are a poor description. Most metals' empty p shells aren't projected on, so their neighbours' counts and shares take in part of that weight."]}, "run_times": {"this_property": ["Our DFT code, r²SCAN single point with density of states, 2 runs (24 atoms, 6×6×6 k-mesh, 11×11×11 k-mesh for the density of states): 86 s to 1.9 min each on 16 vCPUs (Intel Xeon).", "Of these, the runs added for the analysis of the shells (methods run: r²SCAN) used 23 vCPU-minutes.", "Of these, the runs added for the analysis of the Fermi level (methods run: r²SCAN) used 31 vCPU-minutes.", "A calculation may also rest on runs that weren't added for it."]}}